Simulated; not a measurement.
{"formula": "Ca3Y3Pt4", "space_group": "Amm2", "property": "orbital make-up of the electronic states", "method": {"name": "r²SCAN, with Löwdin's projections of the states", "program": "our DFT code", "known_error": "In our tests on 61 crystals, our DFT code and VASP agreed within 0.05 eV on a centre and 1 point on a share nine times in ten, but another choice of orbitals often changes a share by 10 to 60% of itself, and typically moves a centre by 0.1 eV, or by 0.3 for an early metal's d and 0.7 for a metal's p."}, "notes": ["Our DFT code projects the states on free atoms' orbitals, made orthogonal by Löwdin's method, and our own script averages over energy, so counts and shares are approximate.", "A shell's centre is the mean energy of the middle 80% of its filled states, over all its element's atoms, and its marks are the means around their 10% and 90% points. Its count includes its share of the bonds, so a formally empty shell has one too.", "Energies are from the Fermi level, and states are counted down to −12 eV, or −17 for Y 4d. A shell may have gaps between its marks, so its centre is a mean and needn't be a level. Weight in a distant band can pull a mark far out, and the centre too.", "Densities of states are of both spins, and are converged to about 5%, except beside narrow peaks and in dips. Those at the Fermi level are averaged over about 0.1 eV, so beside a steep edge they take in its tail.", "The rest of the states lies in shells that aren't named, such as most elements' outer s, or in no orbital, as between the atoms. Most metals' empty p shells aren't projected on, so their neighbours' counts and shares take in part of that weight.", "The empty d shell of Ca is projected on for the shares, and not for the counts.", "The d shells of Ca and Y are wide enough to take in part of the neighbours' states, so their weight in the filled states and at the Fermi level can be too high.", "These states are calculated without spin–orbit coupling, which would split Pt 5d."], "structure": {"cell": {"a": 3.938, "b": 10.919, "c": 11.162}, "sites": [["Ca", "2a", 0, 0, 0], ["Ca", "4e", 0.5, 0.2459, 0.0925], ["Y", "2a", 0, 0, 0.6874], ["Y", "4d", 0, 0.1574, 0.3446], ["Pt", "2b", 0.5, 0, 0.2181], ["Pt", "2b", 0.5, 0, 0.4849], ["Pt", "4e", 0.5, 0.1402, 0.8353]], "relaxed_in": "r²SCAN", "starting_structure": "a calculated one from the Alexandria database"}, "values": {"filled_shells": {"Y 4d": {"electrons_per_atom": 2.1, "centre_eV": -2.61, "lower_mark_eV": -4.5, "upper_mark_eV": -0.3}, "Pt 5d": {"electrons_per_atom": 9.2, "centre_eV": -3.35, "lower_mark_eV": -4.1, "upper_mark_eV": -2.4}}, "states_at_the_fermi_level_per_eV_per_atom": 0.64, "mean_states_per_eV_per_atom_in_ranges_from_the_fermi_level": {"−1.5 to 0 eV": 0.41, "−0.3 to 0 eV": 0.46, "0 to 0.3 eV": 0.77, "0 to 1.5 eV": 0.91}, "shares_at_the_fermi_level_percent": {"Y 4d": 39, "Ca 3d": 20, "Pt 5d": 8, "the rest": 33}, "states_at_the_fermi_level_per_eV_per_atom_of_its_element": {"Ca 3d": 0.42, "Y 4d": 0.84, "Pt 5d": 0.12}}, "ground_state": {"method": "r²SCAN", "program": "our DFT code", "energy_above_hull_meV_per_atom": 54, "magnetic_order": "none"}, "notes_on_the_results": {"notes": ["Within 1.5 eV of the Fermi level the density of states, per eV and atom and averaged over about 0.1 eV, is highest (1.40) at +0.90 eV. Within 1.5 eV of the Fermi level it is lowest (0.23) at −0.70 eV."]}, "run_times": {"this_property": ["Our DFT code, r²SCAN single point with density of states, 2 runs (10 atoms, 225 k-points, 1,377-point k-mesh for the density of states): 48 to 50 s each on 16 vCPUs (AMD EPYC).", "Of these, the runs added for the analysis of the shells (methods run: r²SCAN) used 13 vCPU-minutes.", "Of these, the runs added for the analysis of the Fermi level (methods run: r²SCAN) used 13 vCPU-minutes.", "A calculation may also rest on runs that weren't added for it."]}}